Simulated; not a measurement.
{"formula": "CsRb3Br4", "space_group": "Pm-3m", "property": "relaxed structure and formation energy", "method": {"name": "r²SCAN+rVV10", "program": "dft"}, "notes": ["A learned potential took the relaxation's first steps, and DFT finished it. No distortion of lower symmetry was looked for, except any that an order of spins or orbitals brings, so the crystal may be unstable against one.", "The hull is built from a list of measured and predicted phases of these elements, in the same method. Most of those were relaxed by a learned potential and then loosely by DFT, which in a few left the potential's cell as it was.", "A label such as Br1 counts that element's sites, in the structure's order.", "The formation energy is relative to bcc Cs, bcc Rb and solid Br₂.", "The gap of a halide in r²SCAN+rVV10 is typically 25 to 35% too narrow, by our tests."], "structure": {"cell": {"a": 6.96}, "sites": [["Cs", "1a", 0, 0, 0], ["Rb", "3c", 0, 0.5, 0.5], ["Br", "1b", 0.5, 0.5, 0.5], ["Br", "3d", 0.5, 0, 0]], "relaxed_in": "r²SCAN+rVV10", "before_relaxation": {"source": "a calculated one from the Open Quantum Materials Database", "space_group": "Pm", "cell": {"a": 7.045, "b": 7.043, "c": 7.045, "beta": 90}, "sites": [["Cs", "1a", 0, 0, 0], ["Rb", "1a", 0.4997, 0, 0.4897], ["Rb", "1b", 0.4856, 0.5, 0.9897], ["Rb", "1b", 0.9856, 0.5, 0.4999], ["Br", "1a", 0.5, 0, 0.9893], ["Br", "1a", 0.9996, 0, 0.5002], ["Br", "1b", 0.4857, 0.5, 0.4896], ["Br", "1b", 0.9852, 0.5, 0]]}}, "values": {"formation_energy_eV_per_atom": -1.98, "energy_above_hull_meV_per_atom": 24, "cohesive_energy_eV_per_atom": 3.13, "band_gap_eV": 4.71, "gap_is_direct": true, "least_direct_gap_eV": 4.71, "density_g_per_cm3": 3.49, "volume_Å3_per_atom": 42.15, "magnetic_order": "none", "dimensions_of_bonding": 3, "is_polar": false, "nearest_neighbours_Å": {"Cs–Br": 3.48, "Rb–Br": 3.48}, "neighbours": {"Cs": "6 Br at 3.48 Å [CsBr₆ octahedron]", "Rb": "6 Br at 3.48 Å [RbBr₆ octahedron]", "Br1": "6 Rb at 3.48 Å", "Br2": "2 Cs at 3.48 Å and 4 Rb at 3.48 Å"}, "lowest_mixture_of_other_formulas": [{"formula": "RbBr", "space_group": "Pm-3m", "share_of_atoms": 0.75, "formation_energy_eV_per_atom": -1.985, "structure_is_from": "the Materials Project"}, {"formula": "CsBr", "space_group": "Pm-3m", "share_of_atoms": 0.25, "formation_energy_eV_per_atom": -2.06, "structure_is_from": "the Materials Project"}], "energy_above_that_mixture_meV_per_atom": 24}, "notes_on_the_results": {"notes": ["The crystal's relaxation began in space group Pm with 8 atoms in the primitive cell, and ended within 0.03 Å of the higher symmetry of space group Pm-3m.", "Another structure of this formula, one from Alexandria in space group Cmmm, lies 5 meV per atom below the crystal. That structure has a formation energy of −1.985 eV per atom and 42.7 Å³ per atom, and is listed with 8 atoms in its primitive cell. On its own mesh of k-points, that structure's gap is 4.8 eV in r²SCAN+rVV10.", "The RbBr in the mixture lies 3 meV per atom below its usual form, which is in space group Fm-3m (COD 9009737).", "No moments survive from a start with parallel spins.", "The band gap is direct, at Γ."], "on_the_method": {"known_error": "On compounds with a large volume per atom in our tests, it missed measured formation enthalpies by 0.06 eV per atom and volumes by 1.7% on average. Its competing phases and elements may have used any of our builds. Put on one zero, their energies agreed within 0.13 meV per atom in nine of ten, but about one magnetic run in fifty ended in another state."}}, "run_times": {"relaxation_and_ground_state": ["The learned potential PET-MAD, first guess at the structure, which DFT may not use (8 atoms): 9 s on 4 vCPUs (AMD EPYC).", "r²SCAN+rVV10 single point (8 atoms, 36 k-points, spin-polarised): 14 s on 4 vCPUs (Intel Xeon).", "r²SCAN+rVV10 relaxation, 2 runs (8 atoms): 7 s (36 k-points, 5 steps) and 32 s (108 k-points, 2 steps) on 16 vCPUs (Intel Xeon).", "r²SCAN+rVV10 single point with band energies (8 atoms, 36 k-points, bands at 84 k-points): 11 s on 16 vCPUs (Intel Xeon).", "r²SCAN+rVV10 single point with band energies (8 atoms, 36 k-points, bands at 20 k-points): 21 s on 4 vCPUs (Intel Xeon).", "Together these used 16 vCPU-minutes."]}}